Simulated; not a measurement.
{"material": "amorphous In₅₁Ga₃₂Al₁₇ oxide", "nominal_atomic_percent": {"Al": 6.8, "Ga": 12.8, "In": 20.4, "O": 60.0}, "how_its_cells_were_made": "The learned potential PET-MAD-S 1.6 cooled 6 melts of about 100 atoms (starting temperature 3200 to 3600 K) at 71 to 79 K/ps, with its pressure corrected to DFT's, to 45% of their starting temperature, and then to 300 K in a few ps. VASP, in r²SCAN+rVV10 without spin, then relaxed each glass's atoms and volume at 0 K. Springs kept the hot anions from pairing. So fast a quench leaves more disorder than a real glass has, and the composition may really crystallise or unmix.", "cell": "Number 2 of 5. One cell's values scatter about the glass's.", "atoms_in_the_cell": {"Al": 6, "Ga": 13, "In": 21, "O": 60}, "structure": {"method": "A learned potential's quench, last relaxed in r²SCAN+rVV10 by our DFT code.", "cubic_cell_side_angstrom": 10.767, "positions_angstrom": {"Al": [[9.99, 10.65, 7.76], [10.4, 9.67, 10.31], [1.94, 1.62, 3.63], [2.26, 10.48, 1.2], [6.37, 8.09, 4.59], [2.05, 4.37, 3.42]], "Ga": [[6.27, 5.33, 10.13], [1.2, 9.46, 5.75], [10.27, 9.4, 2.59], [3.96, 2.8, 5.5], [9.45, 5.13, 6.28], [7.61, 2.59, 0.87], [10.14, 3.57, 2.63], [3.33, 3.44, 0.49], [3.52, 7.26, 4.93], [4.92, 2.65, 8.55], [5.11, 1.74, 2.41], [0.71, 2.42, 6.18], [1.0, 3.95, 8.56]], "In": [[6.07, 5.3, 6.23], [2.19, 0.58, 8.72], [5.18, 5.27, 2.84], [4.36, 7.81, 0.52], [9.2, 5.15, 10.47], [8.44, 2.85, 8.08], [8.49, 6.48, 2.88], [7.37, 10.01, 1.92], [1.06, 7.34, 0.81], [5.4, 8.01, 7.63], [7.3, 3.29, 4.34], [7.71, 8.57, 9.8], [4.14, 10.49, 4.34], [3.79, 5.53, 8.36], [6.21, 0.37, 6.72], [0.52, 7.16, 8.41], [9.04, 7.97, 6.48], [0.57, 6.89, 4.2], [0.25, 2.11, 0.05], [5.21, 0.13, 10.49], [9.24, 0.84, 4.85]], "O": [[9.43, 9.07, 8.63], [2.79, 7.35, 1.78], [4.99, 7.25, 3.83], [4.07, 7.48, 9.2], [5.41, 5.96, 0.88], [10.35, 0.5, 9.48], [7.22, 1.37, 5.19], [4.31, 1.9, 0.79], [2.15, 3.19, 4.88], [7.72, 6.57, 10.3], [9.72, 1.55, 7.01], [9.41, 6.4, 4.92], [8.89, 4.81, 1.75], [0.77, 1.01, 4.93], [10.27, 7.52, 2.31], [6.39, 9.65, 8.36], [7.86, 4.14, 6.44], [3.59, 9.76, 0.36], [5.66, 9.44, 5.49], [9.35, 2.93, 4.18], [7.03, 5.39, 3.89], [6.15, 9.02, 0.39], [6.6, 1.93, 8.16], [6.49, 3.0, 2.35], [0.99, 10.35, 7.35], [2.42, 0.04, 2.91], [0.19, 6.09, 10.26], [4.53, 4.02, 9.84], [0.45, 5.03, 3.13], [3.82, 1.9, 3.71], [2.94, 8.98, 5.27], [10.04, 3.52, 9.3], [5.98, 5.79, 8.33], [5.57, 10.75, 2.79], [0.61, 9.8, 1.17], [9.39, 6.3, 7.74], [1.0, 8.61, 9.8], [1.91, 0.94, 10.74], [0.56, 7.78, 6.39], [9.06, 10.69, 2.99], [1.7, 2.38, 7.77], [9.41, 2.38, 1.27], [4.22, 0.96, 8.84], [7.44, 3.8, 10.19], [2.42, 5.94, 4.38], [0.37, 9.02, 4.18], [0.06, 4.06, 6.69], [5.2, 4.01, 4.75], [7.53, 8.31, 3.3], [1.14, 2.69, 2.46], [4.35, 3.72, 7.16], [9.12, 10.0, 6.25], [1.81, 5.52, 8.12], [4.28, 1.04, 6.08], [1.73, 3.61, 10.36], [6.99, 7.32, 6.11], [4.31, 6.62, 6.48], [3.39, 4.3, 2.2], [7.02, 0.89, 0.48], [8.96, 9.29, 0.54]]}}, "density": {"method": "The volume that VASP's r²SCAN+rVV10 gave after the learned potential's quench.", "known_error": "It was 4% from the measured density (root mean square) in 45 oxide glasses and dense films.", "g_per_cm3": 5.91}, "thermal_conductivity": {"method": "Calculated by the harmonic theory of Allen and Feldman, in r²SCAN+rVV10 without spin, by our plane-wave PAW DFT code. That relaxed the cell's atoms again at its volume, to 0.003 eV/Å, and found its force constants by perturbation theory, at 500 eV and Γ. They were interpolated to 4×4×4 wavevectors, with the long-ranged forces of the Born charges. A mode's diffusivity sums its couplings to the others by the heat flux, and we gave that sum's delta function a Gaussian's standard deviation of 1.1 meV, which is four spacings of the lower half of the modes. The modes have Bose–Einstein statistics, and the structure is frozen at every temperature. Anharmonicity, the long free paths of sound waves, any electrons' heat and a film's interfaces are left out.", "known_error": "It usually reads low, and it failed its check on films. For about 55 bulk oxide glasses at room temperature, it gave a median 0.8 of the measured value, and 0.65 to 1.1 for eight in ten. About a quarter of those were measured as diffusivities, which we multiplied by our own heat capacities. For 19 oxide and nitride films the median was 0.8 too, but that range was 0.5 to 1.6, and it predicted the changes between one laboratory's films no better than assuming none. In–Zn and In–Ga–Zn oxides read 0.45 to 0.75, and no oxide of Hf or Zr could be checked. Other temperatures are nearly unchecked, and the cold values can be much lower still, as Si₃N₄'s was at 100 K.", "at_300_k_w_per_m_k": 0.772, "along_x_y_and_z_at_300_k_w_per_m_k": [0.754, 0.783, 0.781], "by_temperature_w_per_m_k": {"100 K": 0.427, "150 K": 0.566, "200 K": 0.66, "250 K": 0.726, "300 K": 0.772, "400 K": 0.829, "500 K": 0.86, "600 K": 0.879}}, "dielectric_response": {"method": "Perturbation theory in r²SCAN+rVV10 by our DFT code, on a shifted 2×2×2 mesh, with the ions' part from the harmonic modes at Γ. One soft mode can dominate that part in a cell.", "known_error": "These weren't themselves checked against measurements. In 356 oxide cells both constants were a median 2% above those of a method in VASP, whose static constant erred by about 25% against measured oxides. That one was 1.6 to 1.8 times too high for five of nine films with much La or Zr, and only 0.4 to 0.6 of the four highest measured constants, those of Nb₂O₅, SrTa₂O₆, LaLuO₃ and a bismuth borate.", "electronic_dielectric_constant": 3.96, "static_dielectric_constant": 14.2, "mean_born_charges_e": {"Al": 2.82, "Ga": 2.97, "In": 3.22, "O": -2.05}}, "notes_on_the_results": {"remarks": ["One melt gave no relaxation. The relaxation stalled."]}, "run_times": ["r²SCAN+rVV10 relaxation, perturbation theory with a field and Allen–Feldman sums in our DFT code (100 atoms): 625 s on 16 vCPUs (AMD EPYC)."]}